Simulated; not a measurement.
{"formula": "Sc6CuAl5", "space_group": "Cmmm", "property": "orbital make-up of the electronic states", "method": {"name": "r²SCAN, with Löwdin's projections of the states", "program": "our DFT code", "known_error": "In our tests on 61 crystals, our DFT code and VASP agreed within 0.05 eV on a centre and 1 point on a share nine times in ten, but another choice of orbitals often changes a share by 10 to 60% of itself, and typically moves a centre by 0.1 eV, or by 0.3 for an early metal's d and 0.7 for a metal's p."}, "notes": ["Our DFT code projects the states on free atoms' orbitals, made orthogonal by Löwdin's method, and our own script averages over energy, so counts and shares are approximate.", "A shell's centre is the mean energy of the middle 80% of its filled states, over all its element's atoms, and its marks are the means around their 10% and 90% points. Its count includes its share of the bonds, so a formally empty shell has one too.", "Energies are from the Fermi level, and states are counted down to −12 eV, or −17 for Sc 3d and Al 3p. A shell may have gaps between its marks, so its centre is a mean and needn't be a level. Weight in a distant band can pull a mark far out, and the centre too.", "Densities of states are of both spins, and are converged to about 5%, except beside narrow peaks and in dips. Those at the Fermi level are averaged over about 0.1 eV, so beside a steep edge they take in its tail.", "The rest of the states lies in shells that aren't named, such as most elements' outer s, or in no orbital, as between the atoms. Most metals' empty p shells aren't projected on, so their neighbours' counts and shares take in part of that weight.", "The d shell of Sc is wide enough to take in part of the neighbours' states, so its weight in the filled states and at the Fermi level can be too high."], "structure": {"cell": {"a": 4.738, "b": 14.228, "c": 6.744}, "sites": [["Sc", "4k", 0, 0, 0.2424], ["Sc", "8n", 0, 0.3373, 0.2461], ["Cu", "2b", 0.5, 0, 0], ["Al", "2c", 0.5, 0, 0.5], ["Al", "4i", 0, 0.168, 0], ["Al", "4j", 0, 0.169, 0.5]], "relaxed_in": "r²SCAN", "starting_structure": "a calculated one from the Alexandria database"}, "values": {"filled_shells": {"Sc 3d": {"electrons_per_atom": 2.0, "centre_eV": -1.77, "lower_mark_eV": -4.6, "upper_mark_eV": -0.2}, "Cu 3d": {"electrons_per_atom": 9.7, "centre_eV": -3.02, "lower_mark_eV": -3.3, "upper_mark_eV": -2.3}, "Al 3p": {"electrons_per_atom": 2.5, "centre_eV": -2.52, "lower_mark_eV": -5.5, "upper_mark_eV": -0.8}}, "states_at_the_fermi_level_per_eV_per_atom": 0.51, "mean_states_per_eV_per_atom_in_ranges_from_the_fermi_level": {"−1.5 to 0 eV": 0.55, "−0.3 to 0 eV": 0.61, "0 to 0.3 eV": 0.5, "0 to 1.5 eV": 0.94}, "shares_at_the_fermi_level_percent": {"Sc 3d": 72, "Al 3p": 15, "Cu 3d": 4, "the rest": 9}, "states_at_the_fermi_level_per_eV_per_atom_of_its_element": {"Sc 3d": 0.73, "Cu 3d": 0.24, "Al 3p": 0.18}}, "ground_state": {"method": "r²SCAN", "program": "our DFT code", "energy_above_hull_meV_per_atom": 23, "magnetic_order": "none"}, "notes_on_the_results": {"notes": ["Within 1.5 eV of the Fermi level the density of states, per eV and atom and averaged over about 0.1 eV, is highest (1.59) at +1.40 eV. Within 1.5 eV of the Fermi level it is lowest (0.47) at +0.30 eV."]}, "run_times": {"this_property": ["Our DFT code, r²SCAN single point with density of states (12 atoms, 384 k-points, 2,250-point k-mesh for the density of states): 31 s on 16 vCPUs (AMD EPYC)."]}}